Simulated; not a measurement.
{"material": "amorphous Al₆₇Li₂₀Ti₁₃ oxide", "nominal_atomic_percent": {"Al": 28.33, "Li": 8.46, "O": 57.72, "Ti": 5.5}, "how_its_cells_were_made": "The learned potential PET-MAD-S 1.6 cooled 6 melts of about 100 atoms (starting temperature 3300 to 3700 K) at 91 to 100 K/ps, with its pressure corrected to DFT's, to 45% of their starting temperature, and then to 300 K in a few ps. VASP, in r²SCAN+rVV10 without spin, then relaxed each glass's atoms and volume at 0 K. Springs kept the hot anions from pairing. So fast a quench leaves more disorder than a real glass has, and the composition may really crystallise or unmix.", "cells": 6, "density": {"method": "The volume that VASP's r²SCAN+rVV10 gave after the learned potential's quench.", "known_error": "It was 4% from the measured density (root mean square) in 45 oxide glasses and dense films.", "g_per_cm3": 3.08}, "thermal_conductivity": {"method": "Calculated by the harmonic theory of Allen and Feldman, in r²SCAN+rVV10 without spin, by our plane-wave PAW DFT code. That relaxed each cell's atoms again at its volume, to 0.003 eV/Å, and found its force constants by perturbation theory, at 500 eV and Γ. They were interpolated to 4×4×4 wavevectors, with the long-ranged forces of the Born charges. A mode's diffusivity sums its couplings to the others by the heat flux, and we gave that sum's delta function a Gaussian's standard deviation of 1.4 meV, which is four spacings of the lower half of the modes. The modes have Bose–Einstein statistics, and the structure is frozen at every temperature. Anharmonicity, the long free paths of sound waves, any electrons' heat and a film's interfaces are left out.", "known_error": "It usually reads low, and it failed its check on films. For about 55 bulk oxide glasses at room temperature, it gave a median 0.8 of the measured value, and 0.65 to 1.1 for eight in ten. About a quarter of those were measured as diffusivities, which we multiplied by our own heat capacities. For 19 oxide and nitride films the median was 0.8 too, but that range was 0.5 to 1.6, and it predicted the changes between one laboratory's films no better than assuming none. In–Zn and In–Ga–Zn oxides read 0.45 to 0.75, and no oxide of Hf or Zr could be checked. Other temperatures are nearly unchecked, and the cold values can be much lower still, as Si₃N₄'s was at 100 K.", "numerical_tests": "In tests on three to fourteen oxide cells each, other k-points, a higher cutoff or HSE06 moved the value at 300 K by under 2%. Twice the atoms moved Al₂O₃'s by 2%, and SiO₂'s by −1 ± 8%. VASP's force constants, with our own sum, agreed within 3% in two cells.", "cautions": ["Some of these results are doubtful; see the notes after them."], "at_300_k_w_per_m_k": 1.38, "its_standard_error_over_the_cells": 0.008, "by_cell_at_300_k_w_per_m_k": {"1": 1.4, "2": 1.37, "3": 1.36, "4": 1.38, "5": 1.41, "6": 1.4}, "thermal_diffusivity_at_300_k_mm2_per_s": 0.544, "by_temperature_w_per_m_k": {"100 K": 0.541, "150 K": 0.85, "200 K": 1.09, "250 K": 1.26, "300 K": 1.38, "400 K": 1.55, "500 K": 1.64, "600 K": 1.7}, "notes_on_the_results": {"cautions": ["In cell 1, halving or doubling the Gaussian changes the value at 100 K by 11%."]}}, "minimum_thermal_conductivity": {"method": "Cahill and Pohl's formula, for comparison, with the speeds of sound from Voigt's averages of VASP's r²SCAN+rVV10 elastic constants. For those a learned potential proposed how the ions follow a strain.", "known_error": "For about 75 oxides and nitrides, the value at 300 K was a median 1.0 times the measured one, and 0.7 to 1.6 for eight in ten. Such cells' Young's moduli average about a fifth under the measured ones, so the speeds are probably a tenth low.", "longitudinal_and_transverse_speeds_km_per_s": [7.48, 4.16], "at_300_k_w_per_m_k": 1.4, "at_high_temperature_w_per_m_k": 1.8}, "thermodynamics": {"method": "Our harmonic sums over the same r²SCAN+rVV10 modes of our DFT code, at constant volume.", "known_error": "They weren't checked against measurements. They leave out anharmonicity, expansion, the glass transition and the configurational entropy.", "heat_capacity_j_per_g_k": {"100 K": 0.248, "150 K": 0.434, "200 K": 0.595, "250 K": 0.726, "300 K": 0.827, "400 K": 0.965, "500 K": 1.05, "600 K": 1.1}, "vibrational_entropy_at_300_k_j_per_k_and_mole_of_atoms": 14.1, "zero_point_energy_mev_per_atom": 86.4}, "vibrations": {"method": "Our sums over the same harmonic r²SCAN+rVV10 modes and Allen–Feldman diffusivities of our DFT code, with the cells pooled. A participation ratio is 1 where all atoms share a mode's energy equally.", "known_error": "They weren't checked against measurements. In four cells of various glasses, VASP's wavenumbers agreed within about 5 cm⁻¹ (root mean square). So small a cell describes the lowest band poorly, and overstates a localised mode's participation ratio.", "columns": ["per cent of the modes", "their mean diffusivity in mm²/s", "per cent of the conductivity at 300 K", "their mean participation ratio at Γ", "per cent of the infrared intensity at Γ, by the Born charges of every cell"], "by_wavenumber_per_cm": {"0 to 100": [2.6, 1.261, 9.1, 0.33, 0.4], "100 to 200": [11.6, 0.683, 20.9, 0.45, 2.8], "200 to 300": [15.6, 0.616, 23.5, 0.48, 6.1], "300 to 400": [15.3, 0.565, 19.0, 0.48, 10.9], "400 to 500": [12.9, 0.462, 11.4, 0.44, 13.6], "500 to 600": [11.8, 0.387, 7.3, 0.39, 17.9], "600 to 700": [10.3, 0.312, 4.2, 0.35, 18.0], "700 to 800": [9.0, 0.265, 2.5, 0.27, 17.0], "800 to 900": [7.2, 0.274, 1.6, 0.22, 9.2], "900 to 1000": [3.3, 0.254, 0.5, 0.1, 3.6], "1000 to 1100": [0.3, 0.097, 0.0, 0.03, 0.4]}}, "dielectric_response": {"method": "Perturbation theory in r²SCAN+rVV10 by our DFT code, on a shifted 2×2×2 mesh, with the ions' part from the harmonic modes at Γ. One soft mode can dominate that part in a cell, so these are medians over every cell.", "known_error": "These weren't themselves checked against measurements. In 356 oxide cells both constants were a median 2% above those of a method in VASP, whose static constant erred by about 25% against measured oxides. That one was 1.6 to 1.8 times too high for five of nine films with much La or Zr, and only 0.4 to 0.6 of the four highest measured constants, those of Nb₂O₅, SrTa₂O₆, LaLuO₃ and a bismuth borate.", "electronic_dielectric_constant": 3.06, "static_dielectric_constant": 10.2, "mean_born_charges_e": {"Al": 2.79, "Li": 1.09, "O": -1.91, "Ti": 4.03}}, "run_times": ["r²SCAN+rVV10 relaxation, perturbation theory with a field and Allen–Feldman sums in our DFT code, 6 runs (100 to 101 atoms): 324 to 423 s each on 16 vCPUs (AMD EPYC)."]}